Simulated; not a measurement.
{"title": "On bare rutile TiO₂(110), B(CH₃)₃ converts the oxide: one Ti atom leaves with CH₃ ligands, and the rest of the reagent stays", "sort": "conversion", "process": "A model of a step in thermal atomic layer etching. Materials and reagents are varied systematically, so this pair needn't be a known or workable etch.", "surface": "bare rutile TiO₂(110). The reacting atom is one of the top Ti atoms, chosen for its low coordination. It starts with 5 O as neighbours.", "notation": "Each energy is that of its equation's right side less the left, so it's negative where energy is released. What isn't in square brackets is a gas.", "series": [{"series": "On oxides, B(CH₃)₃ converts the oxide: a metal atom leaves with CH₃ ligands, and the rest of the reagent stays", "what_changes": "the surface", "here": "bare rutile TiO₂(110)"}, {"series": "On the (110) face of a rutile dioxide, B(CH₃)₃ converts the oxide: a metal atom leaves with CH₃ ligands, and the rest of the reagent stays", "what_changes": "the compound", "here": "TiO₂"}, {"series": "On bare rutile TiO₂(110), a reagent converts the oxide: one Ti atom leaves with CH₃ ligands, and the rest of the reagent stays", "what_changes": "the reagent", "here": "B(CH₃)₃"}, {"series": "On bare rutile TiO₂(110), M(CH₃)₃ converts the oxide: one Ti atom leaves with CH₃ ligands, and the rest of the reagent stays", "what_changes": "the central atom M", "here": "B"}], "method": {"slab": "The slab was cut from the bulk crystal, with 3 trilayers, of which the lowest is held. Its back has split water, which stands in for the crystal below. For this record DFT relaxed all but the 54 held atoms of the slab's 126 (Ti₃₆H₁₂O₇₈), in a periodic cell of 10.97 by 10.97 Å at 72° (1.15 nm²) that is 30 Å high.", "dft": "Plane-wave PAW DFT in our DFT code, with a cutoff of 570 eV (around which the plane waves fade out), the Γ point alone, Gaussian smearing of 0.02 eV and a dipole correction. Each gas is one molecule in a box, at the same cutoff. Structures were converged on r²SCAN+rVV10's own forces, to 0.03 eV/Å unless a doubt says otherwise, by our optimiser, in which a learned potential only chooses the next point. Each energy is then a single point with a search for lower electronic states, magnetic ones included. The values in HSE06-D3(BJ), rev-vdW-DF2, RPBE and ωB97M-V are such single points on r²SCAN+rVV10's structures, and not those methods' own minima or saddles. RPBE has no dispersion term, so can put a state that dispersion binds, as it does a large adsorbed molecule, far too high.", "search": "Each changed surface was searched with the potential PET-MAD-S 1.6, learned from r²SCAN without spin, with D3(BJ) added, in 672 relaxations from random starts, short hot dynamics, ligands placed anew and hops of anions. Only forms in which every ligand is whole and bonded to some metal atom or the new centre, and no other metal atom has moved by over 1.6 Å, were counted. Those counts include a deeper search, from new starts and with more moves of anions, for the surface with 2 B in place of its Ti atom, and 2 CH₃ adsorbed. Molecules' shapes and spins were searched with the learned potential OrbMol-v2. DFT relaxed the lowest one or few of each, and its own lowest is given. A lower form may exist."}, "known_errors": ["This sort of step hasn't been checked against measurements on surfaces.", "A search with twice the effort and another seed led DFT to a form of one of the changed surfaces over 0.1 eV lower in 11 of 46 repeated cases (by up to 1.33 eV). Those repeats were made without any deeper search. On halides, slabs with 1.5 to 2.1 times the atoms changed 12 cases' energies by 0.076 eV on average (2.1% of their mean size), and by at most 0.22. VASP, on the same structures and where it found the same total moments, changed 26 cases' energies by 0.035 eV on average (1.3% of their mean size), and by at most 0.18. A finer k-mesh changed 24 cases' energies by 0.007 eV on average (0.2% of their mean size), and by at most 0.08.", "With two or more ligands on the atom, one search alone can miss a far lower form. ", "Molecules and crystals passed our check of the changes between like cases, against measured or tabulated enthalpies, which include the vibrations that these energies lack. r²SCAN+rVV10's mean errors, with their shares of the enthalpies' mean size, were 0.17 eV (5%) for 19 sublimations of halides, 0.10 eV (9%) for 13 gaseous dimers and adducts, 0.31 eV (33%) for 9 gas reactions that each exchange two to four F for Cl (half of it from InF₃ alone) and 0.33 eV (35%) for 4 reactions that form gaseous acetylacetonates. In the first two groups its values mostly lie above the enthalpies. On r²SCAN+rVV10's structures the four shares were 4, 8, 50 and 52% in HSE06-D3(BJ); 11, 10, 39 and 46% in rev-vdW-DF2; 43, 42, 41 and 53% in RPBE; 4, 5, 35 and 24% in ωB97M-V.", "Energies are electronic ones, extrapolated to no smearing, with no zero-point, thermal or entropy terms and no spin–orbit coupling. They hold for this slab and coverage, and the slab's size wasn't varied for this case.", "These are differences between minima. No barrier was calculated, nor any decomposition of the ligands, and each gas is the one written molecule, though some would condense or form larger ones.", "A conversion counts from the free reagent and the bare surface, so it includes the binding of all that stays. The merely adsorbed reagent may lie far lower, so a negative value doesn't show that the oxide is etched."], "doubts": ["Some of these results are doubtful; see the notes after them."], "values": [{"quantity": "energy of the conversion", "definition": "[the starting surface] + 2 B(CH₃)₃ → [the surface with 2 B in place of its Ti atom, and 2 CH₃ adsorbed] + Ti(CH₃)₄", "eV": {"r²SCAN+rVV10": 2.69, "HSE06-D3(BJ)": 2.67, "rev-vdW-DF2": 2.68, "RPBE": 2.94, "ωB97M-V": 2.43}, "agreement": "The 4 methods with dispersion agree on the sign, and span 0.26 eV, or 10% of r²SCAN+rVV10's value. RPBE, without dispersion, has the same sign as r²SCAN+rVV10."}], "notes": ["In the search for the surface with 2 B in place of its Ti atom, and 2 CH₃ adsorbed, the learned potential met a form 0.87 eV below its own lowest, in which a ligand broke up or bonded to another atom than a metal's, and which DFT didn't calculate. That form was passed over, so the state may be metastable."], "states": {"about": "All of these are r²SCAN+rVV10's, unless a key names another method. An atom's number is its place in the cell, and a bonded neighbour is any atom within about 1.3 times the sum of the covalent radii. A slab's gap and edges are those of the whole thin slab at its k-points, surface states and underside included, so they aren't the material's own. Where a molecule has no bound empty level, its LUMO is a state of its box. The dipole is the whole cell's, and is positive where its positive end is on top. Numbers differ from state to state. Positions are those of the reacting atom, its ligands and their bonded neighbours, or of the atoms around a vacancy, with the vacuum along +z.", "each": [{"state": "the starting surface", "formula": "Ti₃₆H₁₂O₇₈", "bonded_neighbours_Å": {"Ti98": "O86 1.79, O110 1.94, O109 1.94, O119 1.94, O118 1.94"}, "bonds_that_tie_it_to_the_surface_Å": {"Ti98": [1.79, 1.94, 1.94, 1.94, 1.94]}, "bader_charges_e": {"Ti98": 2.33}, "gap_eV": {"r²SCAN+rVV10": 2.27, "HSE06-D3(BJ)": 3.43}, "band_edges_from_the_vacuum_eV": {"r²SCAN+rVV10": {"highest_filled": -7.53, "lowest_empty": -5.26}, "HSE06-D3(BJ)": {"highest_filled": -8.27, "lowest_empty": -4.84}}, "dipole_e_Å": -0.52, "positions_Å": "O86 2.40 1.74 12.84; Ti98 2.40 1.73 14.64; O109 0.49 1.84 14.97; O110 2.87 3.58 14.97; O118 1.93 -0.13 14.95; O119 4.31 1.62 14.95"}, {"state": "B(CH₃)₃", "formula": "BC₃H₉", "bonded_neighbours_Å": {"B1": "C10 1.57, C2 1.57, C6 1.57"}, "bader_charges_e": {"B1": 2.08, "C10": -0.67}}, {"state": "the surface with 2 B in place of its Ti atom, and 2 CH₃ adsorbed", "formula": "Ti₃₅B₂C₂H₁₈O₇₈", "other_starts_relaxed_by_dft_lie_higher_by_eV": [0.0, 0.11, 0.13, 0.13], "bonded_neighbours_Å": {"B126": "O108 1.39, O121 1.40, C132 1.55", "B127": "O125 1.38, O118 1.40, C128 1.55"}, "bonds_that_tie_it_to_the_surface_Å": {"B126": [1.39, 1.4], "B127": [1.38, 1.4]}, "ligands'_bonds_to_metal_atoms_Å": ["CH₃: C128–B127 1.55", "CH₃: C132–B126 1.55"], "bader_charges_e": {"B126": 2.29, "B127": 2.29, "C128": -0.72, "C132": -0.73, "sum over the ligands": -1.32}, "gap_eV": {"r²SCAN+rVV10": 2.27, "HSE06-D3(BJ)": 3.42}, "band_edges_from_the_vacuum_eV": {"r²SCAN+rVV10": {"highest_filled": -7.12, "lowest_empty": -4.86}, "HSE06-D3(BJ)": {"highest_filled": -7.86, "lowest_empty": -4.44}}, "dipole_e_Å": -0.25, "positions_Å": "O108 0.36 1.87 15.24; O118 4.74 1.78 15.50; O121 0.64 3.98 16.06; O125 6.71 0.91 16.23; B126 1.03 2.64 16.17; B127 5.68 1.79 16.53; C128 5.56 2.63 17.82; H129 4.99 3.55 17.69; H130 5.03 2.05 18.58; H131 6.54 2.88 18.23; C132 1.93 2.07 17.30; H133 1.29 1.60 18.06; H134 2.60 1.30 16.93; H135 2.50 2.85 17.80"}, {"state": "Ti(CH₃)₄", "formula": "TiC₄H₁₂", "bonded_neighbours_Å": {"Ti1": "C2 2.07, C10 2.07, C14 2.07, C6 2.07"}, "bader_charges_e": {"Ti1": 1.93, "C2": -0.47, "C6": -0.47, "C10": -0.48, "C14": -0.47}, "homo_lumo_gap_eV": {"r²SCAN+rVV10": 4.02, "HSE06-D3(BJ)": 5.35}, "positions_Å": "Ti1 8.28 8.24 8.99; C2 7.58 7.26 10.67; H3 8.01 7.71 11.57; H4 6.49 7.34 10.73; H5 7.85 6.20 10.63; C6 7.21 7.62 7.33; H7 6.17 7.99 7.39; H8 7.66 8.01 6.42; H9 7.19 6.53 7.28; C10 10.28 7.80 8.72; H11 10.83 7.95 9.65; H12 10.41 6.76 8.40; H13 10.71 8.46 7.95; C14 8.05 10.28 9.23; H15 7.03 10.52 9.55; H16 8.74 10.66 10.00; H17 8.25 10.80 8.29"}]}, "notes_on_the_results": {"doubts": ["Binding on this face swings with the number of layers. On the bare slab, split water is bound about 0.1 eV (8%) more strongly than the mean for six and seven layers, and NH₃ within 2% of it. The slab's highest filled level lies in its lower half, about 0.3 eV inside the upper half's gap."]}, "run_times": ["r²SCAN+rVV10 relaxation in our DFT code, with the learned potential PET-MAD choosing the steps, 6 runs (126 to 135 atoms): 57 to 248 s each on 16 vCPUs (AMD EPYC, Intel Xeon).", "r²SCAN+rVV10 single point in our DFT code, with a search for lower electronic states, 6 runs (126 to 135 atoms): 87 to 259 s each on 16 vCPUs (AMD EPYC, Intel Xeon).", "search for low forms with the learned potential PET-MAD and D3(BJ), 4 runs (129 to 135 atoms): 2,334 to 6,318 s each on 16 vCPUs (AMD EPYC, Intel Xeon).", "search for low forms with the learned potential PET-MAD and D3(BJ) (126 atoms): 2,694 s on 32 vCPUs (AMD EPYC).", "rev-vdW-DF2 single point in our DFT code, with a search for lower electronic states, 2 runs (126 to 135 atoms): 41 to 61 s each on 16 vCPUs (AMD EPYC).", "RPBE single point in our DFT code, with a search for lower electronic states, 2 runs (126 to 135 atoms): 26 to 59 s each on 16 vCPUs (AMD EPYC, AMD EPYC 9755).", "HSE06-D3(BJ) single point in our DFT code, with a search for lower electronic states (126 atoms): 19 s on one H200.", "ωB97M-V single point in our DFT code, with a search for lower electronic states (126 atoms): 35 s on one H100.", "search for a molecule's low forms with the learned potential OrbMol-v2, 2 runs (13 to 17 atoms): 21 to 36 s each on 8 vCPUs (AMD EPYC, Intel Xeon).", "r²SCAN+rVV10 relaxation of a molecule in our DFT code, with the learned potential OrbMol-v2 choosing the steps, 2 runs (13 to 17 atoms): 19 to 25 s each on 16 vCPUs (AMD EPYC).", "r²SCAN+rVV10 single point of a molecule in our DFT code, with a search for lower electronic states, 2 runs (13 to 17 atoms): 42 to 76 s each on 8 vCPUs (AMD EPYC).", "rev-vdW-DF2 single point of a molecule in our DFT code, with a search for lower electronic states, 2 runs (13 to 17 atoms): 24 to 35 s each on 8 vCPUs (AMD EPYC).", "RPBE single point of a molecule in our DFT code, with a search for lower electronic states, 2 runs (13 to 17 atoms): 14 to 19 s each on 8 vCPUs (AMD EPYC).", "HSE06-D3(BJ) single point of a molecule in our DFT code, with a search for lower electronic states (13 atoms): 39 s on 8 vCPUs (AMD EPYC).", "a run of our DFT code that needed more memory (13 atoms): 47 s on 8 vCPUs (AMD EPYC).", "ωB97M-V single point of a molecule in our DFT code, with a search for lower electronic states, 2 runs (13 to 17 atoms): 15 to 16 s each on one H200.", "HSE06-D3(BJ) single point in our DFT code, with a search for lower electronic states (135 atoms): 450 s on 16 vCPUs (AMD EPYC).", "ωB97M-V single point in our DFT code, with a search for lower electronic states (135 atoms): 1,169 s on 16 vCPUs (AMD EPYC).", "HSE06-D3(BJ) single point of a molecule in our DFT code, with a search for lower electronic states (17 atoms): 9 s on one H200."]}